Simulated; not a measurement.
{"formula": "CeSbTe", "space_group": "Pnma", "property": "Mössbauer parameters", "of": {"nucleus": "121Sb"}, "method": {"name": "r²SCAN+rVV10", "program": "dft", "known_error": "In our tests its isomer shifts missed 16 measured ones by 0.5 mm/s on average, and its quadrupole couplings missed 83 measured ones of various elements, three of them Sb's, by 10% in the median."}, "notes": ["The parameters are for atoms at rest. Velocities are for the γ ray of 37.13 keV. The coupling is eQVzz, for the ground level's tabulated quadrupole moment Q of −543 mb (Stone, IAEA, INDC(NDS)-0833, 2021).", "The hyperfine field rests on the calculated magnetic order, leaves out its orbital and dipolar parts, and isn't given as a value. At Sb in Pd₂MnSb it was 15% too large (Phys. Rev. C 13, OSTI 7362589).", "The isomer shift is against InSb, from the density at the nucleus by a straight line that is fitted to the measured shifts of 16 sites. In our tests that line put InSb itself at +0.47 mm/s, and not at zero. How well it ranks similar crystals hasn't been tested.", "Spin–orbit coupling is left out, which can move the gradients at and beside Ce, Sb and Te. In our tests it moved some heavy elements' by next to nothing, and Bi's in Bi₂Se₃ by over half.", "The gradients are those of the magnetic state, whose order, uneven filling of the orbitals or slight distortion can give a site a gradient or an asymmetry that the structure's symmetry forbids.", "The remaining notes are on the crystal's structure and ground state.", "r²SCAN leaves the 4f electron of trivalent Ce at the Fermi level, which can make an insulator a metal. A partly filled 4f shell has several states in r²SCAN, and a calculation can end in one that is up to 0.1 eV per atom above the lowest.", "r²SCAN+rVV10 can give a metal moments that are too large, or that the real one lacks, and can choose the wrong order."], "caution": "The crystal's structure or ground state is in some doubt; see the notes after the results.", "values": {"sites": {"Sb": {"isomer_shift_mm_per_s": -1.03, "quadrupole_coupling_mm_per_s": 18.8, "Vzz_1e21_V_per_m2": -42.9, "asymmetry": 0.01, "Vzz_axis": "along a", "contact_hyperfine_field_T": null}}}, "structure": {"cell": {"a": 18.861, "b": 4.367, "c": 4.367}, "sites": [["Ce", "4c", 0.1382, 0.25, 0.246], ["Sb", "4c", 0, 0.25, 0.7423], ["Te", "4c", 0.3142, 0.25, 0.2471]], "relaxed_in": "r²SCAN+rVV10", "starting_structure": "a measured one from the Crystallography Open Database"}, "ground_state": {"method": "r²SCAN+rVV10", "program": "dft", "energy_above_hull_meV_per_atom": 0, "magnetic_order": "ferromagnetic", "kind_of_order_is_decided_in_this_method": false}, "notes_on_the_results": {"notes": ["At Sb the calculation gives a contact hyperfine field of −6.7 T, counted as positive along the crystal's net spin moment.", "By Löwdin's projections, Sb's valence shell holds 1.66 s and 3.38 p electrons, of which the p orbital along the axis of Vzz holds 1.40 electrons, and the two across it 0.99 each on average. These counts move charge from anions to cations, so they compare only between sites with like neighbours, and to about 0.03 electron. In our tests such counts followed large changes of a gradient, but not always those of about 10%. In a few test crystals an s electron was worth about −19 mm/s of shift, and a p electron +1.", "The remaining notes are on the crystal's structure and ground state.", "The magnetic order is undecided, since the lowest states are too close to rank with confidence.", "A distortion to a lower symmetry shifts atoms by up to 0.03 Å, which is averaged out in the structure that is given."]}, "run_times": {"this_property": ["r²SCAN+rVV10 single point with electric field gradients, with its SCF unconverged, 4 runs (24 atoms, spin-polarised): from 9.6 min (120 k-points) to 36 min (256 k-points) on 16 vCPUs (AMD EPYC), summing to 85 min.", "r²SCAN+rVV10 single point with electric field gradients, 2 runs (24 atoms, spin-polarised): 26 min (120 k-points) and 46 min (256 k-points) on 32 vCPUs.", "r²SCAN+rVV10 single point, with its SCF unconverged (24 atoms, 120 k-points, spin-polarised): 11 min on 16 vCPUs (AMD EPYC).", "r²SCAN+rVV10 single point (24 atoms, 120 k-points, spin-polarised): 28 min on 32 vCPUs (AMD EPYC).", "Together these used 79 vCPU-hours."]}}